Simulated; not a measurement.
{"title": "Dissociative adsorption, on bare Pt(111): Ru(dmbd)(CO)₃ dissociates at its bond to CO", "sort": "dissociative adsorption", "process": "Steps of this sort occur in chemical vapour and atomic layer deposition. These molecules and this surface are one of many combinations that were calculated for comparison, and need not be a working process.", "equation": "Ru(dmbd)(CO)₃ → Ru(dmbd)(CO)₂* + CO*", "notation": "A star marks what is bound to the surface. dmbd is 2,3-dimethylbutadiene and CO is carbonyl.", "surface": "bare Pt(111)", "molecules": ["Ru(dmbd)(CO)₃, tricarbonyl(2,3-dimethylbutadiene)ruthenium"], "series": [{"series": "on several surfaces: Ru(dmbd)(CO)₃ dissociates at its bond to CO", "what_changes": "the surface", "here": "bare Pt(111)"}], "method": {"slab": "The slab was cut from the bulk crystal, with 4 atomic layers. The lowest 2 are held at the bulk's places. The cell has r²SCAN+rVV10's own lattice constants. For this record DFT relaxed all but the 32 held atoms of the slab's 64 (Pt₆₄), in a periodic cell of 11.10 by 11.10 Å at 120° (1.07 nm²) that is 27.5 Å high.", "dft": "Plane-wave PAW DFT in our DFT code, with a cutoff of 570 eV (around which the plane waves fade out), a 3×3 mesh of k-points centred on Γ, Gaussian smearing of 0.2 eV and a dipole correction. Each gas is one molecule in a box, at the same cutoff. Structures were converged on r²SCAN+rVV10's own forces, to 0.03 eV/Å unless a doubt says otherwise, by our optimiser, in which a learned potential only chooses the next point. Each energy is then a single point with a search for lower electronic states, magnetic ones included. The values in rev-vdW-DF2 and RPBE are such single points on r²SCAN+rVV10's structures, and not those methods' own minima or saddles. RPBE has no dispersion term, so can put a state that dispersion binds, as it does a large adsorbed molecule, far too high.", "search": "Paths were searched with the potential PET-MAD (PET-MAD-S 1.6, learned from r²SCAN without spin), with D3(BJ) added. From 6 choices of reacting atoms it relaxed 218 poses with the bonds half made, tried to climb from 33 of them to saddles, and drove the bonds from 20 other starts, and found 49 paths, repeats included. The choices were of these sorts: over one Pt atom; with the molecule's Ru brought to a Pt atom bonded to nine Pt, and its C to a Pt atom bonded to nine Pt; with only the ligand brought to a Pt atom bonded to nine Pt. A second learned potential made 175 further searches for saddles and relaxed 200 poses of the adsorbed gas. The path that is given began as the second potential's proposal. 9 of the lowest paths were then tried in DFT. The record gives one that runs downhill from the gas if there is one, and otherwise the lowest, preferring those without side reactions. Each saddle has a negative curvature in DFT, and was followed down on both sides. A lower path, or another reaction altogether, may exist. Any barrier between the gas and the path's start wasn't searched for in DFT.", "zero_point_terms": "They are harmonic, from the vibrations of 4 atoms at and around the reacting bonds, with all the others held. Each is for r²SCAN+rVV10's own states, and needn't suit a method whose value is between others. None is given for a value whose free molecule isn't wholly among those atoms.", "warnings": "The optimiser's points go through the program's interface for dynamics, which can warn of a trajectory's energy whenever the search jumps to an unrelated structure. A real change of electronic state at a given structure shows against its single point, and is then listed as a doubt."}, "known_errors": ["This sort of step missed our check against measurements. Against 10 barriers from the gas to the dissociation of H₂, CH₄ and NH₃ on elemental metals, derived from experiments, r²SCAN+rVV10 was off by 0.34 eV on average (55% of their mean size), and too low in 9. Of 24 differences over 0.3 eV between those cases, r²SCAN+rVV10 had the right sign in 24, and was off by 0.26 eV (35%) on average. Most of the references are for a rigid face, where ours relaxes. That of H₂ on Ru is on the way in from the gas, where ours is a later saddle. No precursor was checked.", "In 97 random steps of this kind, searched with one potential, a second search with twice the tries found a path more than 0.1 eV lower, or one with no barrier, in 16, where barriers averaged 0.9 eV. Three slower ones hadn't ended, and neither search can find a mechanism that wasn't among its routes.", "On our structures, mostly of non-metals, VASP's single points repeated 133 of r²SCAN+rVV10's barriers to 0.008 eV on average (1% of their mean size), and 159 reaction energies to 0.012 eV (1%). A finer k-mesh moved such values by under 0.01 eV on average (under 1%), and by 0.17 eV at most.", "Energies are electronic ones, extrapolated to no smearing, with no zero-point, thermal or entropy terms and no spin–orbit coupling. They hold for this slab and coverage, and the slab's size wasn't varied for this case."], "doubts": ["Some of these results are doubtful; see the notes after them."], "reacting_bonds": {"site_and_mechanism": "with only the ligand brought to a Pt atom bonded to nine Pt (as the search began, since a pair that it drew together doesn't meet on the path)", "bonds_to_break": ["Ru65–C84"], "pairs_that_the_search_drew_together": ["C84–Pt60"]}, "outcome": "One saddle was found on the path.", "values": [{"quantity": "barrier", "definition": "The energy of the saddle less that of the path's start.", "eV": {"r²SCAN+rVV10": 0.09, "rev-vdW-DF2": 0.13, "RPBE": 0.11}, "agreement": "The slab's 2 methods with dispersion span 0.04 eV.", "zero_point_term_to_add_eV": {"r²SCAN+rVV10": -0.02}}, {"quantity": "saddle's energy from the gas", "definition": "The energy of the saddle less that of the reactants apart. It's negative where the saddle lies below the gas's level.", "eV": {"r²SCAN+rVV10": -3.0, "rev-vdW-DF2": -2.27, "RPBE": 0.05}, "agreement": "The slab's 2 methods with dispersion agree on the sign, and span 0.73 eV, or 24% of r²SCAN+rVV10's value. RPBE, without dispersion, has the opposite sign to r²SCAN+rVV10."}, {"quantity": "reverse barrier", "definition": "The energy of the saddle less that of the path's end.", "eV": {"r²SCAN+rVV10": 0.74, "rev-vdW-DF2": 0.72, "RPBE": 0.64}, "agreement": "The slab's 2 methods with dispersion span 0.02 eV, or 3% of r²SCAN+rVV10's value.", "zero_point_term_to_add_eV": {"r²SCAN+rVV10": 0.0}}, {"quantity": "adsorption energy", "definition": "The energy of the path's start less that of the reactants apart. It's negative where the gas binds. The value includes a change in the gas, in which Ru65–C71 parted. Only places near the reacting sites were searched.", "eV": {"r²SCAN+rVV10": -3.08, "rev-vdW-DF2": -2.4, "RPBE": -0.06}, "agreement": "The slab's 2 methods with dispersion agree on the sign, and span 0.68 eV, or 22% of r²SCAN+rVV10's value. RPBE, without dispersion, has the same sign as r²SCAN+rVV10."}, {"quantity": "reaction energy", "definition": "The energy of the path's end less that of the reactants apart. It's negative where the step releases energy. The product is the minimum in which this path ends, and may not be the lowest.", "eV": {"r²SCAN+rVV10": -3.73, "rev-vdW-DF2": -2.99, "RPBE": -0.59}, "agreement": "The slab's 2 methods with dispersion agree on the sign, and span 0.74 eV, or 20% of r²SCAN+rVV10's value. RPBE, without dispersion, has the same sign as r²SCAN+rVV10."}, {"quantity": "reaction energy to the lowest product found", "definition": "The same equation's energy, to the lowest product of a separate search over sites and conformers, which a learned potential proposed and DFT relaxed. No path to that product was calculated. This case's series take this value. Its route or site, before it relaxed: with only the ligand brought to a Pt atom bonded to nine Pt. In it C84 is bonded to O85, Pt64, Pt60 and Pt59.", "eV": {"r²SCAN+rVV10": -4.36, "rev-vdW-DF2": -3.63, "RPBE": -1.27}, "agreement": "The slab's 2 methods with dispersion agree on the sign, and span 0.73 eV, or 17% of r²SCAN+rVV10's value. RPBE, without dispersion, has the same sign as r²SCAN+rVV10."}], "rate_constants": {"about": "log₁₀ of rates in s⁻¹ over one saddle at one site, by harmonic transition-state theory. Each takes its method's energies, and r²SCAN+rVV10's quantum vibrations of the atoms that the zero-point terms cover, with those under 50 cm⁻¹ raised to that. The spread is that of the methods with dispersion. It isn't the whole error, since tunnelling, other paths, anharmonic motion and the other atoms' entropy are left out. None is given where a barrier is too low for the theory, or from a molecule that the method binds by under 3kT. They haven't been checked against measurements, and aren't rates of growth or etching.", "tables": [{"of": "From the path's start over the saddle. The molecule can desorb instead, so this doesn't rank gases by how readily they react.", "rates": [{"celsius": 100, "log10_per_second": {"r²SCAN+rVV10": 11.8, "rev-vdW-DF2": 11.2, "RPBE": null}, "spread_in_decades": 0.6}, {"celsius": 200, "log10_per_second": {"r²SCAN+rVV10": 12.1, "rev-vdW-DF2": 11.6, "RPBE": null}, "spread_in_decades": 0.5}, {"celsius": 300, "log10_per_second": {"r²SCAN+rVV10": null, "rev-vdW-DF2": 11.8, "RPBE": null}}, {"celsius": 400, "log10_per_second": {"r²SCAN+rVV10": null, "rev-vdW-DF2": 12.0, "RPBE": null}}]}, {"of": "Backwards from the path's end over the saddle.", "rates": [{"celsius": 100, "log10_per_second": {"r²SCAN+rVV10": 2.9, "rev-vdW-DF2": 3.2, "RPBE": 4.2}, "spread_in_decades": 0.3}, {"celsius": 200, "log10_per_second": {"r²SCAN+rVV10": 5.1, "rev-vdW-DF2": 5.3, "RPBE": 6.1}, "spread_in_decades": 0.2}, {"celsius": 300, "log10_per_second": {"r²SCAN+rVV10": 6.5, "rev-vdW-DF2": 6.6, "RPBE": 7.3}, "spread_in_decades": 0.1}, {"celsius": 400, "log10_per_second": {"r²SCAN+rVV10": 7.4, "rev-vdW-DF2": 7.6, "RPBE": 8.1}, "spread_in_decades": 0.2}]}]}, "states": {"about": "All of these are r²SCAN+rVV10's, unless a key names another method. An atom's number is its place in the cell, and a bonded neighbour is any atom within about 1.3 times the sum of the covalent radii, which at a saddle can be a mere contact. Energies count from the surface before the step, with any arriving gas far away. An imaginary wavenumber is from DFT's curvature along a direction that the optimiser's model gave, so its size is a lower limit. Stiff vibrations are the harmonic ones above 1300 cm⁻¹, of the atoms around the reacting bonds alone. Where a molecule has no bound empty level, its LUMO is a state of its box. A d band's centre is taken from 10 eV below the Fermi level to 5 eV above. The dipole is the whole cell's, and is positive where its positive end is on top.", "in_order": [{"state": "the surface before the step", "is": "a minimum", "bonded_neighbours_Å": {"Pt60": "9 Pt at 2.77 to 2.79"}, "bader_charges_e": {"Pt60": -0.05}, "work_function_eV": 5.82, "d_band_centres_from_the_fermi_level_eV": {"Pt60": -2.43}, "dipole_e_Å": 0.0}, {"state": "the arriving gas", "is": "a molecule of RuC₉H₁₀O₃", "lengths_Å": {"Ru65–C84": 1.91}, "stiff_vibrations_per_cm": [2051], "bonded_neighbours_Å": {"Ru65": "C84 1.91, C82 1.91, C86 1.91, C71 2.20, C66 2.20, C69 2.21, C67 2.21", "C84": "O85 1.15, Ru65 1.91"}, "bader_charges_e": {"Ru65": 0.87, "C84": 0.99}, "homo_lumo_gap_eV": {"r²SCAN+rVV10": 4.22}}, {"state": "the path's start", "is": "a minimum", "energy_eV": -3.08, "lengths_Å": {"Ru65–C84": 2.13, "C84–Pt60": 3.37}, "stiff_vibrations_per_cm": [1854], "bonded_neighbours_Å": {"Pt60": "9 Pt at 2.72 to 2.84", "Ru65": "C82 1.84, C86 2.10, C84 2.13, C66 2.15, C67 2.20, C69 2.37, Pt62 2.76, Pt57 2.79, Pt61 2.90", "C84": "O85 1.17, Pt57 1.94, Ru65 2.13"}, "bader_charges_e": {"Pt60": -0.07, "Ru65": 0.79, "C84": 0.93, "sum over the atoms from the gas": 0.22}, "work_function_eV": 4.43, "dipole_e_Å": 0.82, "other_bonds_since_the_reactants": "Pt57–Ru65, Pt57–C84, Pt61–Ru65, Pt61–C71, Pt62–Ru65 and Pt62–C86 formed, and Ru65–C71 parted"}, {"state": "the saddle", "is": "a saddle", "energy_eV": -3.0, "lengths_Å": {"Ru65–C84": 2.55, "C84–Pt60": 3.43}, "imaginary_wavenumber_per_cm": 161, "stiff_vibrations_per_cm": [1978], "bonded_neighbours_Å": {"Pt60": "9 Pt at 2.71 to 2.85", "Ru65": "C82 1.83, C86 2.01, C66 2.13, C67 2.21, C69 2.36, Pt62 2.70, Pt57 2.83, Pt61 2.84", "C84": "O85 1.16, Pt57 1.86"}, "bader_charges_e": {"Pt60": -0.07, "Ru65": 0.76, "C84": 1.03, "sum over the atoms from the gas": 0.23}, "work_function_eV": 4.43, "dipole_e_Å": 0.81, "other_bonds_since_the_reactants": "Pt57–Ru65, Pt57–C84, Pt61–Ru65, Pt61–C71, Pt62–Ru65 and Pt62–C86 formed, and Ru65–C71 parted"}, {"state": "the path's end", "is": "a minimum", "energy_eV": -3.73, "lengths_Å": {"Ru65–C84": 3.46, "C84–Pt60": 3.62}, "stiff_vibrations_per_cm": [1720], "bonded_neighbours_Å": {"Pt60": "9 Pt at 2.72 to 2.82", "Ru65": "C82 1.83, C86 1.97, C66 2.16, C67 2.21, C69 2.33, Pt62 2.66, Pt57 2.72, Pt61 2.83", "C84": "O85 1.19, Pt53 2.06, Pt56 2.06, Pt57 2.13"}, "bader_charges_e": {"Pt60": -0.05, "Ru65": 0.78, "C84": 0.86, "sum over the atoms from the gas": 0.15}, "work_function_eV": 4.62, "dipole_e_Å": 0.7, "other_bonds_since_the_reactants": "Pt53–C84, Pt56–C84, Pt57–Ru65, Pt57–C84, Pt61–Ru65, Pt61–C71, Pt62–Ru65 and Pt62–C86 formed, and Ru65–C71 parted"}]}, "structures": {"about": "Positions in Å of the reacting groups and the atoms that hold them, with the vacuum along +z. The slab is periodic in its plane, so two bonded atoms may be printed a cell apart. The minima and saddles are r²SCAN+rVV10's.", "the path's start": "Pt53 2.73 6.42 12.76; Pt56 4.14 3.97 12.74; Pt57 5.49 6.35 13.00; Pt60 6.95 3.95 12.76; Pt61 8.37 6.38 13.13; Pt62 6.96 8.94 12.96; Ru65 6.72 7.43 15.27; C66 8.10 7.88 16.84; C67 7.62 6.55 17.07; C68 6.79 6.22 18.28; C69 7.93 5.57 16.09; C70 7.44 4.16 16.23; C71 8.98 5.80 15.10; H72 7.81 8.65 17.55; H73 9.06 8.05 16.37; H74 6.48 7.13 18.79; H75 5.90 5.64 18.03; H76 7.39 5.63 18.98; H77 6.47 4.08 16.72; H78 8.18 3.60 16.81; H79 7.37 3.67 15.25; H80 9.50 4.85 14.90; H81 9.72 6.55 15.39; C82 5.34 8.11 16.27; O83 4.47 8.53 16.90; C84 5.24 5.94 14.88; O85 4.59 5.26 15.58; C86 7.09 9.45 14.84; O87 7.26 10.42 15.48", "the saddle": "Pt53 2.74 6.44 12.76; Pt56 4.16 3.98 12.74; Pt57 5.56 6.40 13.03; Pt60 6.97 3.95 12.76; Pt61 8.42 6.38 13.15; Pt62 6.98 8.98 12.96; Ru65 6.90 7.55 15.25; C66 8.27 7.91 16.84; C67 7.71 6.62 17.08; C68 6.87 6.36 18.29; C69 7.95 5.62 16.10; C70 7.35 4.25 16.23; C71 9.02 5.77 15.11; H72 8.02 8.70 17.53; H73 9.24 8.03 16.38; H74 6.59 7.29 18.78; H75 5.95 5.81 18.06; H76 7.44 5.76 19.01; H77 6.39 4.23 16.73; H78 8.04 3.62 16.80; H79 7.24 3.78 15.24; H80 9.47 4.79 14.91; H81 9.80 6.47 15.39; C82 5.48 8.18 16.22; O83 4.60 8.58 16.83; C84 4.98 5.93 14.75; O85 4.45 5.48 15.66; C86 7.28 9.48 14.86; O87 7.55 10.46 15.45", "the path's end": "Pt53 2.76 6.46 12.91; Pt56 4.19 4.00 12.88; Pt57 5.58 6.42 12.98; Pt60 6.98 3.98 12.75; Pt61 8.37 6.39 13.12; Pt62 6.97 8.96 12.93; Ru65 6.77 7.53 15.16; C66 7.93 7.83 16.95; C67 7.35 6.53 17.04; C68 6.35 6.19 18.11; C69 7.69 5.58 16.04; C70 7.05 4.23 16.05; C71 8.84 5.79 15.15; H72 7.58 8.58 17.65; H73 8.95 7.97 16.62; H74 6.00 7.10 18.60; H75 5.49 5.65 17.72; H76 6.83 5.56 18.86; H77 5.96 4.27 16.12; H78 7.42 3.66 16.91; H79 7.31 3.66 15.15; H80 9.34 4.83 14.95; H81 9.58 6.51 15.50; C82 5.21 8.07 15.94; O83 4.23 8.43 16.43; C84 4.08 5.57 14.22; O85 4.02 5.50 15.41; C86 7.25 9.42 14.88; O87 7.57 10.39 15.46"}, "notes_on_the_results": {"doubts": ["The program warned of the electronic state or energy of the lowest product (unconfirmed nonmagnetic state).", "The program warned of the electronic state or energy of the surface before the step (unconfirmed nonmagnetic state).", "The program warned of the electronic state or energy of the path's start (unconfirmed nonmagnetic state).", "The program warned of the electronic state or energy of the saddle (unconfirmed nonmagnetic state).", "The program warned of the electronic state or energy of the path's end (unconfirmed nonmagnetic state)."]}, "run_times": ["search for the step's paths with the learned potential PET-MAD and D3(BJ) (87 atoms): 4,653 s on 16 vCPUs (AMD EPYC).", "first guesses at the step's saddles with the learned potential PET-MAD and D3(BJ) (87 atoms): 572 s on 16 vCPUs (AMD EPYC).", "searches for saddles and their ends with a learned potential, and not DFT, 3 runs (87 atoms): 10 to 274 s each on one shared H100.", "turning groups about their bonds, with no energies: 2 s on 4 vCPUs (Intel Xeon).", "relaxations with a learned potential, and not DFT, 2 runs (87 atoms): 26 to 70 s each on one shared H100.", "checks of the proposed structures with the learned potential PET-MAD and D3(BJ), 2 runs (87 atoms): 39 to 199 s each on 8 vCPUs (AMD EPYC).", "r²SCAN+rVV10 relaxation in our DFT code, with the learned potential PET-MAD choosing the steps, 9 runs (64 to 87 atoms): 159 to 1,281 s each on 16 vCPUs (AMD EPYC, Intel Xeon).", "r²SCAN+rVV10 single point in our DFT code, with a search for lower electronic states, 12 runs (64 to 87 atoms): 2,743 to 4,080 s each on 16 vCPUs (AMD EPYC).", "r²SCAN+rVV10 relaxation of a molecule in our DFT code, with the learned potential PET-MAD choosing the steps (23 atoms): 36 s on 16 vCPUs (AMD EPYC).", "r²SCAN+rVV10 single point of a molecule in our DFT code, with a search for lower electronic states (23 atoms): 39 s on 16 vCPUs (AMD EPYC).", "r²SCAN+rVV10 search for saddles and their ends in our DFT code, with the learned potential PET-MAD choosing the steps (87 atoms): 8,622 s on 16 vCPUs (AMD EPYC).", "search for the lowest product with the learned potential PET-MAD and D3(BJ) (87 atoms): 542 s on 16 vCPUs (AMD EPYC).", "rev-vdW-DF2 single point in our DFT code, with a search for lower electronic states, 2 runs (64 to 87 atoms): 528 to 758 s each on 16 vCPUs (AMD EPYC).", "RPBE single point in our DFT code, with a search for lower electronic states, 2 runs (64 to 87 atoms): 536 to 711 s each on 16 vCPUs (AMD EPYC).", "rev-vdW-DF2 single point of a molecule in our DFT code, with a search for lower electronic states (23 atoms): 35 s on 16 vCPUs (AMD EPYC).", "RPBE single point of a molecule in our DFT code, with a search for lower electronic states (23 atoms): 12 s on 16 vCPUs (AMD EPYC).", "rev-vdW-DF2 single points on 3 structures in our DFT code, with a search for lower electronic states (87 atoms): 2,573 s on 16 vCPUs (AMD EPYC).", "RPBE single points on 3 structures in our DFT code, with a search for lower electronic states (87 atoms): 2,471 s on 16 vCPUs (AMD EPYC).", "r²SCAN+rVV10 force constants by finite differences in our DFT code, 5 runs (23 to 87 atoms): 164 to 1,975 s each on 16 vCPUs (AMD EPYC, Intel Xeon)."]}